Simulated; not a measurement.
{"material": "amorphous Si₂₁In₁₁Te₆₈", "family": "selector and phase-change alloys", "design": {"base": "Te", "second": "Si", "second_percent": 21, "third": "In", "third_percent": 11, "fourth": null, "fourth_percent": 0}, "nominal_atomic_percent": {"In": 11.0, "Si": 21.0, "Te": 68.0}, "method": "One cell of this glass, which learned potentials quenched from the melt and DFT then relaxed. One cell's values scatter about the glass's. The melts were cooled under a load, which was chosen to bring six trial glasses near their measured densities. So fast a quench leaves more disorder than a real glass has, and the composition may really crystallise or unmix. VASP then calculated the cells in r²SCAN+rVV10 at one k-point, without spin. A cell counts as relaxed if no force is over 0.15 eV/Å. A learned potential proposes how the ions follow a strain or a field, and directions in which it slides are pinned. That can leave one cell's modulus a fifth too high. The moduli are Voigt's averages, an upper bound. Neighbours are counted within 0.4 Å of the sum of their covalent radii but not across four-membered rings, and their means are over the atoms. The mean bond length averages each kind of bond's median. The formation energy is from the elements' crystals and molecules, whose runs had their own cutoff and k-meshes, with no correction. The electrons' responses are plain r²SCAN's. The spectrum is of independent electrons on a finer mesh, with the empty bands raised by HSE06's shift. Tauc's line is fitted where α is 100,000 to 400,000 per cm. The index is at 1550 nm, from that spectrum alone. The index leaves out the defects' absorption, below the Tauc gap or under 0.25 eV in r²SCAN. A nearly gapless cell's index can be a fifth from the others'.", "check_against_measurements": {"summary": "Against measurements on chalcogenide films and glasses, this method's mean error, and its root-mean-square error in a change, were: density 3% low and 4% (32 cases, and 1 with no value); Young's modulus 14% low and 20% (32 cases); index 7% high and 11% (18 cases); dielectric constant κ 4% high and 24% (8 cases, and 2 with no value); Tauc gap 22% low and 29% (27 cases). Over amorphous materials of all sorts, they were 1% high and 2% for 50 bond lengths, and 1% high and 13% for 53 coordination numbers. Between like materials the Tauc gap did no better than predicting no change. There were too few cases to judge dielectric constant κ. No formation energy or thermal conductivity was compared.", "properties": {"density": {"bar": "met", "least_change_taken_as_resolved": "10%"}, "Young's modulus": {"bar": "missed, with an error in a change of 20%, against a bar of 13% and 44% for predicting no change", "least_change_taken_as_resolved": "22%"}, "refractive index": {"bar": "missed, with an error in a change of 11%, against a bar of 3.5% and 22% for predicting no change", "least_change_taken_as_resolved": "13%"}, "mean bond length": {"bar": "missed, with an error in a change of 2.7% among films, against a bar of 2% and 22% for predicting no change", "least_change_taken_as_resolved": "4%"}, "mean coordination number": {"bar": "missed, with an error in a change of 13% (15% among films), against a bar of 10% and 69% for predicting no change", "least_change_taken_as_resolved": "17%"}}, "failed": {"Tauc gap, between like materials": "an error in a change of 29%, against a bar of 9% and 24% for predicting no change"}}, "atoms_in_the_cell": {"In": 12, "Si": 21, "Te": 69}, "density_g_per_cm3": 4.852, "youngs_modulus_gpa": 18.645, "mean_coordination": 2.765, "mean_bond_length_angstrom": 2.651, "formation_energy_ev_per_atom": -0.072, "bulk_modulus_gpa": 15.435, "shear_modulus_gpa": 7.179, "failures": [], "structure_from_the_learned_potential": {"cubic_cell_side_angstrom": 15.405, "positions_angstrom": {"In": [[10.368, 8.479, 7.565], [4.508, 13.623, 9.894], [1.976, 5.033, 8.369], [14.575, 1.433, 7.007], [0.774, 9.927, 7.062], [6.963, 7.646, 15.026], [0.973, 11.136, 11.424], [8.545, 0.116, 15.201], [12.914, 11.913, 8.827], [5.51, 10.489, 12.17], [14.376, 6.152, 6.464], [11.334, 5.726, 12.088]], "Si": [[12.079, 0.046, 9.729], [5.801, 1.641, 2.741], [15.228, 0.188, 3.197], [10.243, 3.42, 9.829], [11.153, 15.396, 7.557], [2.604, 11.512, 14.808], [5.937, 1.14, 12.196], [5.197, 4.874, 6.184], [14.724, 5.044, 13.864], [0.092, 1.791, 0.532], [3.261, 1.936, 10.899], [15.244, 8.929, 14.592], [9.065, 6.118, 2.053], [7.438, 4.987, 3.322], [5.254, 5.218, 2.411], [7.032, 12.994, 3.07], [12.033, 6.958, 3.912], [8.976, 8.471, 2.45], [12.536, 14.818, 0.458], [8.494, 8.421, 11.25], [15.144, 9.475, 3.067]], "Te": [[3.565, 10.878, 10.23], [9.331, 12.481, 2.224], [10.62, 8.38, 12.542], [14.499, 0.572, 9.644], [10.809, 1.138, 1.118], [11.105, 9.272, 3.575], [5.084, 11.854, 14.525], [7.503, 5.873, 5.697], [3.61, 0.889, 13.17], [8.709, 9.766, 0.339], [6.223, 7.686, 12.287], [0.318, 7.441, 8.507], [14.132, 0.507, 14.248], [0.582, 3.815, 6.187], [6.803, 14.346, 11.344], [9.431, 12.044, 8.5], [5.524, 2.944, 10.457], [8.408, 10.262, 6.62], [13.523, 13.841, 2.574], [11.665, 12.706, 14.791], [14.427, 9.148, 12.189], [12.291, 4.831, 9.546], [8.867, 3.046, 7.714], [11.928, 13.295, 10.99], [9.25, 13.415, 13.583], [12.586, 3.79, 13.669], [4.009, 1.277, 4.518], [11.549, 6.048, 6.265], [8.632, 5.439, 15.122], [11.505, 13.063, 6.592], [0.981, 12.935, 13.545], [2.209, 9.366, 2.721], [3.483, 12.407, 6.091], [8.066, 2.533, 3.435], [12.648, 9.187, 8.875], [8.67, 4.686, 11.398], [4.568, 7.111, 0.919], [7.475, 14.273, 5.208], [4.814, 3.171, 1.009], [3.639, 5.577, 4.333], [0.361, 6.219, 11.86], [0.611, 14.964, 5.475], [6.088, 14.839, 1.389], [9.847, 14.803, 3.714], [1.201, 3.526, 10.683], [5.259, 2.367, 6.695], [4.574, 6.035, 8.301], [2.643, 0.166, 9.211], [14.279, 2.486, 2.646], [10.557, 1.369, 11.246], [5.572, 10.976, 2.828], [14.049, 10.363, 0.927], [8.466, 6.959, 9.185], [14.623, 6.961, 3.647], [11.369, 5.144, 2.336], [12.006, 1.735, 5.979], [7.547, 2.288, 13.717], [14.445, 10.872, 5.002], [8.674, 0.316, 8.006], [14.057, 6.898, 0.014], [2.355, 9.058, 14.29], [2.146, 12.021, 1.891], [5.796, 12.819, 7.483], [6.944, 8.834, 4.004], [1.265, 3.661, 14.733], [8.104, 10.902, 11.052], [0.328, 12.166, 8.775], [1.801, 0.193, 1.569], [3.46, 9.672, 6.41]]}}, "structure_relaxed_by_dft": {"cubic_cell_side_angstrom": 15.448, "positions_angstrom": {"In": [[10.373, 8.669, 7.492], [4.635, 13.742, 9.832], [1.907, 5.112, 8.39], [14.665, 1.519, 7.018], [0.66, 9.781, 7.312], [6.991, 7.519, 14.888], [0.952, 11.485, 11.446], [8.24, 15.059, 15.409], [13.002, 12.086, 8.871], [5.625, 10.585, 12.178], [14.431, 6.151, 6.408], [11.421, 5.891, 11.966]], "Si": [[12.23, 0.238, 9.826], [5.726, 1.622, 2.83], [15.146, 0.044, 3.331], [10.177, 3.583, 9.938], [11.296, 0.205, 7.648], [2.675, 11.724, 14.802], [6.043, 1.082, 12.302], [5.13, 5.01, 6.163], [15.204, 5.091, 13.785], [15.259, 1.722, 0.667], [3.368, 1.868, 10.874], [15.403, 9.128, 14.47], [9.083, 6.051, 2.031], [7.438, 4.961, 3.318], [5.269, 5.196, 2.354], [6.81, 12.933, 3.296], [12.12, 7.014, 3.82], [8.962, 8.402, 2.395], [12.424, 14.598, 0.677], [8.551, 8.479, 11.062], [15.254, 9.45, 3.09]], "Te": [[3.605, 11.075, 10.286], [9.115, 12.477, 2.411], [10.613, 8.507, 12.485], [14.709, 0.686, 9.681], [10.525, 0.772, 1.409], [11.161, 9.279, 3.339], [5.152, 12.148, 14.445], [7.49, 5.886, 5.668], [3.644, 0.583, 13.027], [8.584, 9.707, 0.311], [6.264, 7.748, 12.15], [0.035, 7.276, 8.744], [13.717, 0.544, 14.467], [0.693, 3.836, 6.152], [6.982, 14.478, 11.172], [9.539, 12.23, 8.325], [5.579, 3.063, 10.738], [8.703, 10.565, 6.273], [13.509, 13.651, 2.746], [11.56, 12.461, 15.094], [14.443, 9.588, 12.205], [12.19, 4.987, 9.343], [8.798, 3.164, 7.836], [12.083, 13.508, 11.056], [9.34, 13.248, 13.648], [13.126, 3.933, 13.144], [3.876, 1.449, 4.574], [11.603, 6.207, 6.201], [8.671, 5.319, 15.145], [11.682, 13.346, 6.622], [0.949, 13.159, 13.695], [2.275, 9.418, 2.707], [3.233, 12.152, 5.956], [7.974, 2.498, 3.598], [12.633, 9.371, 8.904], [8.83, 4.707, 11.736], [4.595, 7.039, 0.795], [7.096, 14.217, 5.49], [4.844, 3.109, 1.01], [3.639, 5.65, 4.25], [1.634, 5.873, 12.206], [0.484, 14.874, 5.602], [5.843, 14.737, 1.649], [9.824, 14.813, 3.789], [1.248, 3.476, 10.756], [5.153, 2.532, 6.74], [4.479, 6.189, 8.284], [2.863, 0.281, 8.974], [14.077, 2.299, 2.848], [10.681, 1.546, 11.322], [5.518, 10.856, 2.863], [14.166, 10.338, 0.945], [8.469, 7.17, 8.938], [14.713, 6.918, 3.563], [11.414, 5.142, 2.307], [12.081, 1.999, 6.094], [7.651, 1.927, 13.985], [14.467, 10.696, 5.118], [8.797, 0.43, 8.017], [14.44, 6.97, 15.26], [2.485, 9.272, 14.236], [2.187, 12.053, 1.878], [5.64, 12.495, 7.275], [6.976, 8.782, 4.028], [1.242, 3.425, 14.983], [8.135, 10.981, 10.9], [0.365, 12.285, 8.736], [1.578, 0.142, 1.607], [3.325, 9.447, 6.535]]}}, "run_times": ["melt and quench on a learned NEP in LAMMPS, and an anneal on PET-MAD-S 1.6, 6 runs (98 to 102 atoms): 953 to 1,096 s each on 4 vCPUs (AMD EPYC).", "r²SCAN+rVV10 relaxation in VASP, 6 runs (98 to 102 atoms): 363 to 2,284 s each on 16 vCPUs (AMD EPYC, Intel Xeon).", "r²SCAN response to a field in VASP, 2 runs (98 to 102 atoms): 2,643 to 2,650 s each on 16 vCPUs (AMD EPYC).", "r²SCAN+rVV10 force constants in VASP, 2 runs (98 to 102 atoms): 489 to 861 s each on 16 vCPUs (AMD EPYC, Intel Xeon).", "r²SCAN+rVV10 elastic constants in VASP, 6 runs (98 to 102 atoms): 764 to 1,340 s each on 16 vCPUs (AMD EPYC, Intel Xeon).", "HSE06 levels in VASP, 4 runs (98 to 102 atoms): 153 to 219 s each on 16 vCPUs (AMD EPYC, Intel Xeon).", "r²SCAN optical spectrum in VASP, 4 runs (98 to 102 atoms): 704 to 1,089 s each on 16 vCPUs (AMD EPYC, Intel Xeon).", "r²SCAN response to a field in VASP, with no result, 2 runs: 97 to 189 s each on 16 vCPUs (AMD EPYC)."]}